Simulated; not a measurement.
{"formula": "InAl3N4", "space_group": "Cm", "property": "point defect", "of": {"defect": "In on Al's site", "site": ["Al", "2a", 0.7546, 0, 0.0932]}, "method": {"name": "r²SCAN supercell at one k-point, searched from several starting structures in PBEsol, corrected for its size, and set against HSE06's band edges", "program": "VASP 6.6.1, with our DFT code for the band edges and the permittivity, and pydefect 0.10.1 for the correction", "known_error": "This sort of defect wasn't checked systematically, but donors' levels deeper than 0.1 eV were 0.4 eV from measured ones on average, and anion vacancies' 0.6 eV; formation energies were 0.5 eV off for Schottky and Frenkel pairs, nearly all in halides, and a like calculation of neutral oxygen vacancies was 0.8 eV off."}, "notes": ["An electron that might trap itself beside it wasn't sought. Only the nearest neighbours are listed, so longer bonds may be left out. HSE06 often makes so wide a gap too narrow, by a few tenths of an eV or, in the widest, by over 2 eV, so levels may lie further from one edge or both than is given, and one just inside the true gap may be missed. The edges' error also passes into the formation energies of charged states, and of those with a shallow or localised carrier.", "The remaining notes are on the crystal's structure and ground state.", "The gap in r²SCAN is typically 20 to 30% too narrow, by our tests."], "caution": "Some of these results are doubtful; see the notes after them.", "structure": {"cell": {"a": 11.774, "b": 3.202, "c": 5.575, "beta": 117.84}, "sites": [["In", "2a", 0, 0, 0], ["Al", "2a", 0.2443, 0, 0.5813], ["Al", "2a", 0.4968, 0, 0.5036], ["Al", "2a", 0.7546, 0, 0.0932], ["N", "2a", 0.2037, 0, 0.2049], ["N", "2a", 0.4232, 0, 0.734], ["N", "2a", 0.6861, 0, 0.6944], ["N", "2a", 0.9375, 0, 0.2983]], "relaxed_in": "r²SCAN", "starting_structure": "an ordered model of a disordered alloy, made by putting other elements into a structure from the Materials Project or the Crystallography Open Database and relaxing it with the learned potential PET-OMat"}, "values": {"host_band_gap_eV": 3.5, "stable_charges": [0], "transition_levels": [], "formation_energy_with_fermi_level_at_valence_band_top_eV": {"0": -0.01}, "formation_energy_with_fermi_level_in_mid_gap_eV": -0.01, "growth_for_these_energies": {"chemical_potentials_from_elements_at_0_K_eV": {"In": 0.0, "Al": -3.06}, "in_equilibrium_with": ["the phases into which the crystal would decompose, in its place", "elemental In", "solid AlN from the Materials Project"]}}, "ground_state": {"method": "r²SCAN", "program": "our DFT code", "energy_above_hull_meV_per_atom": 85, "magnetic_order": "none"}, "repeats": [{"of": "the study of a defect", "report": ["With r²SCAN, our DFT code recomputed the charge states that are stable or nearly so, on VASP's structures, with its own PAW files and elemental energies. The conditions of growth, the permittivity and HSE06's shift of the band edges weren't recomputed. Our DFT code's orbitals weren't examined, so VASP's runs decide which states count, and which of them move with a band edge. VASP's values are in brackets. Counting from the valence-band top, it has no level in the gap. The defect's formation energy in mid-gap is −0.08 eV (−0.01 eV).", "VASP finds no donor level, and the states that our DFT code repeated give none. VASP finds no acceptor level, and the states that our DFT code repeated give none."], "run_times": {"this_calculation": ["Our DFT code, r²SCAN single point, 2 runs (72 atoms, 1 k-point): 12 to 13 s each on 4 vCPUs (AMD EPYC).", "Our DFT code, r²SCAN single point with band energies (8 atoms, 225 k-points, bands at 26 k-points): 8 s on 4 vCPUs (AMD EPYC).", "Together these used 2.2 vCPU-minutes."]}}], "notes_on_the_results": {"notes": ["Charges from +2 to −2 were calculated, in a supercell of 72 atoms whose images lie 9.6 Å apart. There, at one mean-value k-point, away from Γ, VASP relaxed 15 defect structures with PBEsol, and then, with r²SCAN, the best at each charge that the defect held. A relaxation stops, often at its first step in the second functional, once it is predicted to gain under 4 meV more in the first or 8 meV in the second, and that gain is counted. One that runs out of steps may have up to 50 meV left. The size correction (after Kumagai and Oba) uses a static permittivity of 8.7 to 9.7 by axis. Of three sites it is on the one that is lowest at a charge of 0, by 0.10 and 0.52 eV in PBEsol. Its other charges were started only there, and on another site its levels may differ.", "Aligned by the mean electrostatic potential, HSE06's valence-band top lies 0.62 eV below r²SCAN's, and its conduction-band bottom 0.11 eV above r²SCAN's, whose gap is 2.77 eV with the supercell's settings. Unless it is said below, a deep level stays put while those edges move, so its depth changes by that edge's shift.", "The defect is neutral at every Fermi level, with no level in the gap.", "At a charge of 0, it has 4 N at 2.11 to 2.17 Å, where Al had 4 N at 1.91 to 1.98 Å.", "By these energies the crystal can't form from N₂ at 1000 K and 1 bar (−1.03 eV for N), so, of the growths that its competing phases allow, the one that needs the least of that gas is taken, whether or not it is the best. These energies put the crystal 85 meV per atom above its competing phases of other formulas, so it is taken as level with them, which narrows the chemical potentials' range or fixes them.", "With the Fermi level at the valence-band top, the formation energy is 9.00 eV at a charge of −2. By these runs that charge is never stable, and in a larger cell the defect may not keep it.", "No growth is in equilibrium with so unstable a crystal. Its own atoms' chemical potentials are on average 0.08 eV higher than those that are used, and one element's may be several times that, which would shift the formation energies, but not the levels. When neutral it costs about nothing, so it mixes freely with the host."]}, "run_times": {"this_property": ["Our DFT code, r²SCAN single point (8 atoms, 96 k-points): 5 s on 4 vCPUs (AMD EPYC).", "Our DFT code, HSE06 single point with band energies (8 atoms, 108 k-points, bands at 1 k-point): 18 s on 16 vCPUs (AMD EPYC).", "Our DFT code, r²SCAN single point with band energies (8 atoms, 225 k-points, bands at 4 k-points): 6 s on 4 vCPUs (AMD EPYC).", "Our DFT code, r²SCAN DFPT Γ-point phonons, permittivity and Born charges with their ground state (8 atoms, 160 k-points, further k-points of its own for the field's response): 17 s on 16 vCPUs (AMD EPYC).", "pydefect, finite-size charge corrections, 16 runs: 2 to 3 s each on 4 vCPUs (Intel Xeon), summing to 33 s.", "Its runs, timed or not, include those on the perfect crystal, and any on an element, but not those behind its hull of competing phases."]}}